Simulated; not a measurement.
{"formula": "AgAuF3", "space_group": "P2_1/c", "property": "effective masses", "method": {"name": "r²SCAN without spin–orbit coupling or phonons, as the bare bands' conductivity masses, averaged over each edge's carriers at 300 K", "program": "The DFT code and BoltzTraP2 26.3.1"}, "notes": ["A carrier's mass is the harmonic mean over directions.", "The distance to the next band is the least at one k-point, among the states within 0.1 eV of the edge.", "Values are capped at 50 mₑ. A heavier mass is only rough, and the interpolation's noise can make it far too light.", "Coordinates of k are in the reciprocal axes of the conventional cell.", "The remaining notes are on the crystal's structure and ground state.", "r²SCAN puts Cu's and Ag's filled d levels too high, so such a compound's gap is typically 1 to 2 eV too narrow, and can close."], "caution": "Some of these results are doubtful; see the notes after them.", "values": {"electron_mass_mₑ": 1.8, "electron_masses_by_direction_mₑ": {"at 16° from [101]": 1.1, "at 24° from [10−1]": 2.8, "along b": 2.9}, "electron_density_of_states_mass_mₑ": 1.9, "effective_density_of_conduction_states_at_300_K_per_cm3": 6.4e+19, "conduction_bottom_at": "zone-boundary point k = (0.5, 0, 0)", "distance_to_the_next_conduction_band_eV": 0.13, "hole_mass_mₑ": 15, "hole_masses_by_direction_mₑ": {"along b": 7.5, "along c": 22, "normal to the bc plane": "over 50"}, "hole_density_of_states_mass_mₑ": 20, "effective_density_of_valence_states_at_300_K_per_cm3": 2.2e+21, "valence_top_at": "near k = (0.5, 0.37, 0)", "distance_to_the_next_valence_band_eV": 0.0}, "structure": {"cell": {"a": 6.719, "b": 3.324, "c": 13.888, "beta": 107.95}, "sites": [["Ag", "4e", 0.1261, 0.1409, 0.1464], ["Au", "4e", 0.3853, 0.1817, 0.4218], ["F", "4e", 0.1481, 0.2363, 0.4757], ["F", "4e", 0.1873, 0.0044, 0.7984], ["F", "4e", 0.3944, 0.6389, 0.1427]], "relaxed_in": "r²SCAN", "starting_structure": "a calculated one from the Alexandria database"}, "ground_state": {"method": "r²SCAN", "program": "dft", "energy_above_hull_meV_per_atom": 39, "magnetic_order": "none"}, "notes_on_the_results": {"notes": ["The valence band comes within 0.02 eV of its top at a point near k = (0.11, 0.33, −0.11) too.", "Holes, whose edge lies at a point near k = (0.5, 0.37, 0): 7.49 mₑ along b, 22.0 along c and 61 normal to the bc plane, with a harmonic mean of 15.3. Their band comes within 0.02 eV of that edge at a point near k = (0.11, 0.33, −0.11). Their density-of-states mass, with all bands and valleys, is 19.8 mₑ. At the edge's own wavevector, the next band lies 0.08 eV lower. Among the states within 0.1 eV of the edge, that vertical distance falls to zero.", "HSE06 puts the valence top near k = (0, 0.43, 0), so the holes' masses may differ from these.", "The gap of these bands, 1.02 eV, is well under HSE06's with spin–orbit coupling, 2.06, so their edges may be other states than the real ones, or have other shapes."], "on_the_method": {"known_error": "We have no test on bands as narrow as its holes', whose masses depend strongly on the functional, and whose real carriers often hop as small polarons."}}, "run_times": {"this_property": ["r²SCAN single point with band energies, 5 runs (20 atoms, 36 k-points): from 9 s (bands at 60 k-points) to 37 s (bands at 320 k-points) on 16 vCPUs (AMD EPYC), summing to 1.7 min.", "r²SCAN single point with band energies (20 atoms, 36 k-points, bands at 1 k-point): 10 s on 4 vCPUs (AMD EPYC).", "BoltzTraP2, band interpolation and Boltzmann transport (20 atoms, 12 bands, 571 irreducible k-points): 8 s on 4 vCPUs (AMD EPYC).", "Together these used 28 vCPU-minutes."]}}